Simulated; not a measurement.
{"film": "amorphous In–Ga–Zn oxide (In:Ga:Zn = 2:1:1)", "defect": "an oxygen vacancy", "method": "Plane-wave PAW DFT in VASP 6.6.1, with the potentials In_d, Ga_d_GW, Zn, O and H, at 450 eV, in a periodic amorphous cell of about 72 metal atoms, made self-consistent at the one k-point (¼, ¼, ¼). Each run begins with a rough one in PBEsol, which in a charged cell gives a BRMIX warning, as it starts from neutral atoms. Every run is a single point at a structure that r²SCAN relaxed in our DFT code, in a cell that a learned potential had quenched. A defect's structure is a minimum from a search about one site. It needn't be the lowest there, nor its charge the stable one. The cell has one defect for about 100 O, and a uniform background cancels any charge. Its O are matched to the perfect film's by the least movement, which also names any vacant site, and a distance from the defect is from the nearest of that site and its H. The O K edge is the absorption of X-rays by one O's 1s electron, in the dipole approximation, as the mean of three polarisations. The cell is made self-consistent, without spin, with a whole 1s electron or half of one taken from that O and from the cell, in the meta-GGA r²SCAN or LAK. With that density held, the empty levels are found at four special k-points. A line's energy is its level, plus the cost in total energy of the whole hole in the same functional, plus one constant for each method, which puts crystalline ZnO's highest peak at 537.6 eV, the median of seven published spectra, which span 1.1 eV. Lines are Gaussians, 1 eV wide at half height, and there are no vibrations or excitations of a second electron. Everything is for 528 to 548 eV. The edge is where the cross-section first reaches 0.25 Mb, the mean energy is weighted by it, and a peak is a maximum that stands out by 3% of the highest. An initial-state shift is the depth of r²SCAN's 1s level with no hole, less the mean in the perfect cell. For that, the levels of the half of the atoms that lie furthest from the defect are aligned with the perfect cell's. The O is the hydroxyl's, or at a vacancy the one within 4 Å whose level the vacancy changes most, up or down. It's compared with the O at the same site of the perfect film. A film's spectrum would be the mean over all its O. In, Ga and Zn count as bonded to O within 2.65, 2.35 and 2.5 Å, and to H within 2.45, 2.2 and 2.25, and H to O within 1.3.", "film's_making": "The film is modelled by 8 cubic, periodic and stoichiometric cells of 171 atoms, with no surface and no hydrogen of their own. A learned potential cooled each from a melt, at 10 K/ps from 1,900 to 700 K, at no pressure. r²SCAN relaxed the cells to zero pressure, though a cube keeps a shear stress of about 1 GPa, and aged them: it put a vacancy (neutral, and +2) or a proton at each O, or a hydride beside each metal atom, relaxed, undid that and relaxed again, and kept any form that was over 0.04 eV lower with no O–O or metal–metal bond. A wider search can still find lower ones. A sputtered or ALD film isn't made so, and its structure may differ.", "known_errors": "At three sites in r²SCAN with a whole hole, a 3×3×3 mesh in place of the four k-points changed the cross-section by 1% on average, and moved the edge and peaks by at most 0.1 eV, though a faint peak can come or go. No larger cell was tried, and no second code has repeated a spectrum.", "lab_check": "Six measured peaks of crystalline β-Ga₂O₃, In₂O₃ and Mg(OH)₂ were compared with our nearest ones. On the scale that we had fixed beforehand, from the highest peaks of ZnO and MgO, r²SCAN's with a whole hole were 1.0 eV off on average, or 30% of the peaks' spacing, which misses our bar of 15%. That matched different peaks of MgO, so after seeing the spectra we set the scale here on ZnO alone. On it the miss is 0.5 eV (15%) with a whole hole in either functional, which is no fresh test. Half a hole does as well on the oxides, but gives no separate first peak in the hydroxide. The heights weren't checked, and we found no measured spectrum of a film like these or of a defect.", "series": "O K edges: oxygen vacancies in amorphous In–Ga–Zn oxide (In:Ga:Zn = 2:1:1)", "cell": {"name": "cell 8, site 126", "atoms_with_no_defect": "In36 Ga18 Zn18 O99", "side_Å": 12.94, "film's_density_g/cm³": 6.1}, "charge": "0", "metals_about_the_vacant_site_in_the_perfect_film": "InGa2", "atoms_within_4_Å_of_the_defect_or_described_below,_by_their_numbers_in_this_cell,_xyz_in_Å": "the vacant site: 0.00 0.00 0.00; Ga 39: 0.43 0.03 1.03; Ga 42: 0.71 0.98 -1.19; O 152: -1.03 -0.54 2.02; O 112: 1.25 -1.69 1.10; In 35: -2.52 -0.47 0.58; O 134: 0.65 1.61 2.05; O 73: -0.42 0.73 -2.63; O 148: 2.11 -0.25 -1.91; In 7: 2.23 -1.91 -0.64; O 139: -1.19 2.77 -0.50; O 82: 1.54 2.60 -0.86; O 88: -1.70 -2.64 0.28; Zn 59: -0.10 -3.09 1.26; Zn 60: -1.48 1.08 2.98; O 118: 0.75 -2.78 -1.99; O 79: -3.40 0.12 -1.17; In 0: 0.45 3.46 0.90; Zn 69: -2.33 1.88 -2.02; In 22: 0.71 -1.16 -3.43; O 83: -3.09 1.41 1.73; In 15: -1.40 -3.22 -1.73", "O": "atom 152", "is": "the most changed O within 4 Å", "neighbours_(and_how_many_O_each_metal_has)": "Ga at 1.85 Å (3 O), Zn at 1.93 Å (5 O), In at 2.07 Å (5 O)", "from_the_defect_Å": 2.33, "in_the_perfect_film": "Ga at 1.85 Å (5 O), Zn at 1.90 Å (4 O), In at 2.21 Å (6 O)", "moved_from_there_Å": 0.43, "initial-state_shift_in_r²SCAN_eV": -0.06, "of_which_the_change_from_the_perfect_film_eV": 0.39, "absorption_in_the_perfect_film": {"cross-section_in_Mb_at_every_0.5_eV_from_528_eV": {"r²SCAN, whole hole": "0.00 0.00 0.00 0.00 0.01 0.03 0.07 0.15 0.27 0.41 0.63 0.79 0.81 0.80 0.85 0.93 0.88 0.86 0.87 0.86 0.84 0.85 0.87 0.75 0.59 0.49 0.42 0.36 0.34 0.34 0.33 0.32 0.34 0.36 0.34 0.32 0.31 0.30 0.30 0.31 0.31", "r²SCAN, half a hole": "0.00 0.00 0.00 0.01 0.03 0.06 0.11 0.18 0.26 0.39 0.54 0.68 0.80 0.83 0.86 0.90 0.91 0.96 0.97 0.96 1.03 1.16 1.15 1.00 0.82 0.67 0.57 0.50 0.48 0.45 0.41 0.41 0.42 0.42 0.40 0.39 0.37 0.36 0.36 0.35 0.34", "LAK, whole hole": "0.00 0.00 0.00 0.00 0.01 0.03 0.07 0.16 0.27 0.40 0.62 0.76 0.76 0.77 0.83 0.89 0.85 0.84 0.84 0.82 0.79 0.83 0.84 0.72 0.59 0.49 0.42 0.35 0.33 0.33 0.33 0.31 0.33 0.35 0.34 0.32 0.31 0.30 0.30 0.31 0.30"}, "peaks_in_eV_(and_Mb)": {"r²SCAN, whole hole": "535.5 (0.93), 538.8 (0.88), 544.5 (0.36)", "r²SCAN, half a hole": "538.7 (1.18)", "LAK, whole hole": "535.5 (0.89), 538.8 (0.85), 544.5 (0.35)"}, "edge_eV": {"r²SCAN, whole hole": 531.93, "r²SCAN, half a hole": 531.95, "LAK, whole hole": 531.93}, "mean_energy_eV": {"r²SCAN, whole hole": 538.42, "r²SCAN, half a hole": 538.75, "LAK, whole hole": 538.44}}, "absorption_with_the_defect": {"cross-section_in_Mb_at_every_0.5_eV_from_528_eV": {"r²SCAN, whole hole": "0.00 0.00 0.00 0.00 0.01 0.10 0.31 0.47 0.42 0.32 0.33 0.46 0.67 0.92 0.89 0.74 0.64 0.61 0.71 0.72 0.64 0.64 0.77 0.81 0.68 0.52 0.48 0.49 0.46 0.45 0.47 0.46 0.43 0.44 0.46 0.46 0.44 0.41 0.40 0.41 0.40", "r²SCAN, half a hole": "0.00 0.00 0.00 0.01 0.04 0.16 0.41 0.59 0.50 0.38 0.37 0.46 0.70 0.91 0.90 0.77 0.67 0.75 0.81 0.76 0.71 0.80 0.94 0.92 0.75 0.63 0.62 0.60 0.59 0.61 0.61 0.55 0.52 0.51 0.53 0.54 0.51 0.48 0.48 0.47 0.44", "LAK, whole hole": "0.00 0.00 0.00 0.00 0.02 0.13 0.35 0.44 0.36 0.29 0.33 0.46 0.68 0.89 0.84 0.71 0.63 0.61 0.70 0.67 0.59 0.60 0.74 0.78 0.66 0.51 0.46 0.47 0.45 0.44 0.45 0.44 0.42 0.44 0.46 0.46 0.44 0.41 0.40 0.40 0.39"}, "peaks_in_eV_(and_Mb)": {"r²SCAN, whole hole": "531.6 (0.47), 534.7 (0.95), 537.2 (0.74), 539.3 (0.82), 545.3 (0.46)", "r²SCAN, half a hole": "531.5 (0.60), 534.7 (0.93), 536.9 (0.81), 539.2 (0.96), 542.7 (0.62)", "LAK, whole hole": "531.4 (0.44), 534.6 (0.91), 537.1 (0.70), 539.3 (0.79), 545.3 (0.46)"}, "edge_eV": {"r²SCAN, whole hole": 530.87, "r²SCAN, half a hole": 530.71, "LAK, whole hole": 530.78}, "mean_energy_eV": {"r²SCAN, whole hole": 538.94, "r²SCAN, half a hole": 539.05, "LAK, whole hole": 538.96}}, "change_from_the_perfect_film_eV": {"edge": {"r²SCAN, whole hole": -1.05, "r²SCAN, half a hole": -1.24, "LAK, whole hole": -1.15}, "mean energy": {"r²SCAN, whole hole": 0.53, "r²SCAN, half a hole": 0.3, "LAK, whole hole": 0.52}}, "run_times": ["r²SCAN ground state, with core levels and field gradients, in VASP, 2 runs (170 to 171 atoms): 891 to 1,074 s each on 16 vCPUs (AMD EPYC, Intel Xeon).", "r²SCAN single point with a core hole, and its absorption at that density, in VASP, 2 runs (170 to 171 atoms): 1,204 to 3,066 s each on 16 vCPUs (AMD EPYC).", "r²SCAN single point with half a core hole, and its absorption at that density, in VASP, 2 runs (170 to 171 atoms): 2,081 to 3,645 s each on 16 vCPUs (AMD EPYC, Intel Xeon).", "LAK single point with a core hole, and its absorption at that density, in VASP, 2 runs (170 to 171 atoms): 2,322 to 3,153 s each on 16 vCPUs (AMD EPYC).", "LAK ground state, with core levels and field gradients, in VASP, 2 runs (170 to 171 atoms): 638 to 758 s each on 16 vCPUs (AMD EPYC)."]}